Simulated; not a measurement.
{"material": "Mg(0001) on Sc₂Si₂O₇(110) (thortveitite structure)", "family": "metal films on ceramics with which they would react", "design": {"metal": "Mg(0001)", "substrate": "Sc2Si2O7(110)"}, "interface": "Mg(0001) on Sc₂Si₂O₇(110) (thortveitite structure)", "metal_structure": "hcp", "model": "A clean film on a clean face, at 0 K. It is strained to a common cell with at least six of its atoms to a layer, and never to a smaller one or a multiple of that, even where the two lattices match, so it usually meets the face at many different sites. The work of adhesion is the work to part them, or twice the metal's surface energy if that is less. The contact angle follows from it by the Young–Dupré equation.", "method": "r²SCAN+rVV10 with PAW at 450 eV, in the DFT code. The learned potential PET-MAD searched for the face's reconstruction and the film's placing, and DFT relaxed the lowest that it found, with the ceramic's lower half held and the film's outer layers rigid. There is no dipole correction. Each material's crystal and surface energy, and an insulator's band edges, were calculated once beforehand, and aren't among this design's timed runs.", "check_against_measurements": {"summary": "This method failed its check. On 45 pairs that would react, changes in the work of adhesion were 1.3 J/m² from those of liquid drops, mostly read at second hand, where 0.45 was allowed and predicting none gives 0.94. Under half of the large changes had the right sign. The drops' works were divided by 0.78, for temperature. A real drop lies on the products of its reaction, while this film lies on the unreacted crystal. The angle was not scored, and the height and any barrier are unchecked.", "properties": {}}, "known_limit": "The work to part is the strained film's, while the metal's surface energy is the unstrained one. The contact angle, the cap on the work of adhesion and any interface energy therefore mix the two, and may be biased where the strain changes the film's area by over 5%, as it does in this cell. The size of that bias wasn't calculated.", "work_of_adhesion_J_per_m2": 0.61, "work_to_part_J_per_m2": 0.61, "work_to_part_before_sides_relax_J_per_m2": 0.99, "work_to_part_by_PET_MAD_J_per_m2": 0.56, "given_back_as_sides_relax_J_per_m2": {"film": 0.16, "ceramic": 0.22}, "contact_angle_degrees": 94, "metal_surface_energy_J_per_m2": 0.66, "ceramic_surface_energy_mean_of_both_faces_J_per_m2": 1.24, "first_layer_above_highest_ceramic_atom_angstrom": 2.17, "first_layer_to_nearest_ceramic_atom": {"Mg–O": {"least_angstrom": 2.07, "mean_angstrom": 2.67, "film_atoms": 9, "film_atoms_near_the_least": 5, "near_means_within_angstrom": 0.35}, "Mg–Sc": {"least_angstrom": 3.08, "mean_angstrom": 3.4, "film_atoms": 9, "film_atoms_near_the_least": 6, "near_means_within_angstrom": 0.35}, "Mg–Si": {"least_angstrom": 3.08, "mean_angstrom": 3.72, "film_atoms": 9, "film_atoms_near_the_least": 4, "near_means_within_angstrom": 0.35}}, "in_the_top_angstrom_of_a_cell_of_the_bare_face": "2 O, 1 Sc and 1 Si", "area_angstrom2": 74.3, "film_principal_strains": [-0.0027, -0.0575], "angle_as_laid_between_film_shortest_in_plane_bond_and_face_shortest_repeat_degrees": 11.0, "k_mesh": [5, 2, 1], "electron_barrier_with_HSE06_edges_eV": 1.12, "ceramic_HSE06_gap_on_its_mesh_eV": 6.42, "barrier_range_over_the_middle_atoms_eV": 0.58, "barrier_definition": "The bulk's HSE06 conduction edge, lined up on the electrostatic potential at the slab's middle atoms, less the slab's r²SCAN+rVV10 Fermi level. The range is the span of those atoms' line-ups. That span is between single sites of a thin, relaxed slab, and isn't the mean's error. In 173 test designs the innermost atoms alone moved the mean by at most about 0.25 eV.", "bulk_HSE06_and_r2SCAN_edges_seconds_on_16_CPUs": 15, "crystals": ["Sc₂Si₂O₇ is indexed in C2/m, with a = 6.503 Å, b = 8.477 Å, c = 4.677 Å, β = 102.8°, as DFT relaxed it. It started from the Crystallography Open Database's entry 1528085, which PET-MAD relaxed first."], "structure_relaxed_by_PET_MAD": {"cell_angstrom": [[-0.718, 5.293, 0.0], [-14.03, 0.0, 0.0], [0.0, 0.0, 30.489]], "elements": ["O", "O", "O", "O", "O", "O", "Sc", "Sc", "Sc", "Si", "Si", "Si", "O", "O", "O", "O", "O", "O", "O", "O", "O", "Si", "Si", "Si", "Sc", "Sc", "Sc", "O", "O", "O", "O", "O", "O", "O", "O", "O", "O", "O", "O", "Sc", "Sc", "Sc", "Si", "Si", "Si", "O", "O", "O", "O", "O", "O", "O", "O", "O", "Si", "Si", "Si", "Sc", "Sc", "Sc", "O", "O", "O", "O", "O", "O", "Mg", "Mg", "Mg", "Mg", "Mg", "Mg", "Mg", "Mg", "Mg", "Mg", "Mg", "Mg", "Mg", "Mg", "Mg", "Mg", "Mg", "Mg", "Mg", "Mg", "Mg", "Mg", "Mg", "Mg", "Mg", "Mg", "Mg", "Mg", "Mg", "Mg", "Mg", "Mg", "Mg", "Mg", "Mg", "Mg"], "positions_angstrom": [[-7.572, 2.841, 5.71], [-2.895, 2.841, 5.71], [-12.248, 2.841, 5.71], [-4.588, 0.569, 5.5], [-13.941, 0.569, 5.5], [-9.265, 0.569, 5.5], [-6.718, 4.608, 6.15], [-2.041, 4.608, 6.15], [-11.395, 4.608, 6.15], [-8.347, 1.584, 6.372], [-3.671, 1.584, 6.372], [-13.024, 1.584, 6.372], [-7.261, 0.571, 7.137], [-2.584, 0.571, 7.137], [-11.938, 0.571, 7.137], [-9.28, 2.179, 7.575], [-4.604, 2.179, 7.575], [-13.957, 2.179, 7.575], [-6.113, 4.307, 8.031], [-1.436, 4.307, 8.031], [-10.79, 4.307, 8.031], [-5.221, 3.122, 8.72], [-0.545, 3.122, 8.72], [-9.898, 3.122, 8.72], [-6.827, 0.227, 9.165], [-2.15, 0.227, 9.165], [-11.504, 0.227, 9.165], [-8.7, 3.803, 9.593], [-4.024, 3.803, 9.593], [-13.377, 3.803, 9.593], [-6.17, 2.132, 9.595], [-1.494, 2.132, 9.595], [-10.847, 2.132, 9.595], [-8.211, 0.984, 10.596], [-3.548, 0.964, 10.679], [-12.865, 0.973, 10.588], [-6.45, 4.639, 10.741], [-1.761, 4.668, 10.809], [-11.135, 4.656, 10.806], [-7.567, 2.904, 11.056], [-2.887, 2.893, 11.058], [-12.246, 2.894, 11.103], [-9.857, 5.333, 11.538], [-5.19, 5.247, 11.559], [-14.496, 5.315, 11.542], [-8.972, 4.175, 12.278], [-4.332, 4.05, 12.263], [-13.625, 4.174, 12.334], [-5.128, 0.824, 12.758], [-0.235, 1.126, 12.622], [-9.671, 1.112, 12.634], [-6.955, 2.712, 13.117], [-2.417, 2.536, 13.066], [-11.752, 2.572, 13.235], [-6.014, 1.59, 13.861], [-1.306, 1.546, 13.751], [-10.579, 1.61, 13.878], [-8.254, 3.908, 14.147], [-3.605, 3.794, 14.16], [-13.002, 3.819, 14.26], [-9.632, 2.559, 14.823], [-4.97, 2.34, 14.86], [-0.497, 2.491, 14.812], [-6.983, 0.528, 14.625], [-1.995, 0.235, 14.362], [-11.176, 0.283, 14.627], [-6.297, 3.805, 17.18], [-8.214, 5.98, 16.659], [-11.41, 5.428, 16.658], [-14.267, 5.069, 17.454], [-17.271, 4.575, 17.346], [-9.427, 3.088, 16.874], [-13.071, 7.933, 17.448], [-15.996, 7.595, 16.716], [-5.05, 6.881, 16.668], [-5.004, 4.804, 19.845], [-6.874, 7.126, 19.522], [-9.918, 6.61, 19.452], [-12.894, 6.046, 19.892], [-15.982, 5.445, 19.906], [-8.032, 4.236, 19.765], [-11.017, 3.723, 19.848], [-14.129, 3.074, 19.824], [-17.874, 7.739, 19.637], [-6.295, 3.674, 22.426], [-8.173, 6.027, 22.426], [-11.211, 5.439, 22.426], [-14.249, 4.851, 22.426], [-17.287, 4.262, 22.426], [-9.333, 3.086, 22.426], [-13.089, 7.791, 22.426], [-16.127, 7.203, 22.426], [-5.135, 6.615, 22.426], [-4.896, 4.85, 24.989], [-6.774, 7.203, 24.989], [-9.812, 6.615, 24.989], [-12.85, 6.027, 24.989], [-15.888, 5.439, 24.989], [-7.934, 4.262, 24.989], [-10.972, 3.674, 24.989], [-14.01, 3.086, 24.989], [-17.766, 7.791, 24.989]]}, "structure_relaxed_by_DFT": {"cell_angstrom": [[-0.718, 5.293, 0.0], [-14.03, 0.0, 0.0], [0.0, 0.0, 30.489]], "elements": ["O", "O", "O", "O", "O", "O", "Sc", "Sc", "Sc", "Si", "Si", "Si", "O", "O", "O", "O", "O", "O", "O", "O", "O", "Si", "Si", "Si", "Sc", "Sc", "Sc", "O", "O", "O", "O", "O", "O", "O", "O", "O", "O", "O", "O", "Sc", "Sc", "Sc", "Si", "Si", "Si", "O", "O", "O", "O", "O", "O", "O", "O", "O", "Si", "Si", "Si", "Sc", "Sc", "Sc", "O", "O", "O", "O", "O", "O", "Mg", "Mg", "Mg", "Mg", "Mg", "Mg", "Mg", "Mg", "Mg", "Mg", "Mg", "Mg", "Mg", "Mg", "Mg", "Mg", "Mg", "Mg", "Mg", "Mg", "Mg", "Mg", "Mg", "Mg", "Mg", "Mg", "Mg", "Mg", "Mg", "Mg", "Mg", "Mg", "Mg", "Mg", "Mg", "Mg"], "positions_angstrom": [[-7.572, 2.841, 5.71], [-2.895, 2.841, 5.71], [-12.248, 2.841, 5.71], [-4.588, 0.569, 5.5], [-13.941, 0.569, 5.5], [-9.265, 0.569, 5.5], [-6.718, 4.608, 6.15], [-2.041, 4.608, 6.15], [-11.395, 4.608, 6.15], [-8.347, 1.584, 6.372], [-3.671, 1.584, 6.372], [-13.024, 1.584, 6.372], [-7.261, 0.571, 7.137], [-2.584, 0.571, 7.137], [-11.938, 0.571, 7.137], [-9.28, 2.179, 7.575], [-4.604, 2.179, 7.575], [-13.957, 2.179, 7.575], [-6.113, 4.307, 8.031], [-1.436, 4.307, 8.031], [-10.79, 4.307, 8.031], [-5.221, 3.122, 8.72], [-0.545, 3.122, 8.72], [-9.898, 3.122, 8.72], [-6.827, 0.227, 9.165], [-2.15, 0.227, 9.165], [-11.504, 0.227, 9.165], [-8.7, 3.803, 9.593], [-4.024, 3.803, 9.593], [-13.377, 3.803, 9.593], [-6.17, 2.132, 9.595], [-1.494, 2.132, 9.595], [-10.847, 2.132, 9.595], [-8.216, 0.986, 10.559], [-3.551, 0.965, 10.649], [-12.867, 0.977, 10.534], [-6.444, 4.629, 10.702], [-1.759, 4.671, 10.778], [-11.131, 4.655, 10.781], [-7.577, 2.908, 11.082], [-2.889, 2.899, 11.084], [-12.261, 2.901, 11.136], [-9.859, 5.343, 11.524], [-5.196, 5.25, 11.54], [-14.502, 5.343, 11.516], [-8.962, 4.198, 12.264], [-4.332, 4.06, 12.243], [-13.628, 4.224, 12.327], [-5.159, 0.84, 12.707], [-0.257, 1.229, 12.516], [-9.677, 1.151, 12.589], [-6.963, 2.725, 13.098], [-2.435, 2.548, 13.066], [-11.762, 2.581, 13.198], [-6.024, 1.595, 13.836], [-1.295, 1.562, 13.716], [-10.588, 1.622, 13.848], [-8.267, 3.92, 14.162], [-3.625, 3.801, 14.17], [-13.012, 3.829, 14.278], [-9.647, 2.566, 14.788], [-4.966, 2.324, 14.818], [-0.489, 2.478, 14.792], [-6.994, 0.544, 14.601], [-1.938, 0.214, 14.282], [-11.174, 0.297, 14.588], [-6.348, 3.842, 17.205], [-8.24, 6.042, 16.657], [-11.418, 5.442, 16.649], [-14.288, 5.049, 17.393], [-17.296, 4.556, 17.315], [-9.467, 3.108, 16.88], [-13.101, 7.925, 17.403], [-16.019, 7.558, 16.712], [-5.093, 6.898, 16.663], [-5.009, 4.819, 19.813], [-6.88, 7.133, 19.503], [-9.916, 6.624, 19.453], [-12.894, 6.046, 19.829], [-15.992, 5.468, 19.846], [-8.043, 4.249, 19.757], [-11.022, 3.729, 19.786], [-14.138, 3.089, 19.778], [-17.884, 7.757, 19.62], [-6.29, 3.683, 22.38], [-8.168, 6.035, 22.38], [-11.206, 5.447, 22.38], [-14.244, 4.859, 22.38], [-17.282, 4.271, 22.38], [-9.328, 3.095, 22.38], [-13.084, 7.8, 22.38], [-16.122, 7.212, 22.38], [-5.13, 6.624, 22.38], [-4.89, 4.859, 24.942], [-6.768, 7.212, 24.942], [-9.806, 6.624, 24.942], [-12.844, 6.035, 24.942], [-15.882, 5.447, 24.942], [-7.928, 4.271, 24.942], [-10.966, 3.683, 24.942], [-14.004, 3.095, 24.942], [-17.76, 7.8, 24.942]]}, "notes_on_the_results": {"warnings": ["By PET-MAD's energies of known phases, these two would react, by 0.41 eV an atom. This is their contact before any new phase has grown."]}, "run_times": ["search of a film's placings with PET-MAD (102 atoms): 90 s on 16 vCPUs (AMD EPYC).", "r²SCAN+rVV10 relaxation of a slab, 5 runs (36 to 102 atoms): 64 to 212 s each on 16 vCPUs (AMD EPYC, Intel Xeon).", "r²SCAN+rVV10 levels of a slab (102 atoms): 52 s on 16 vCPUs (Intel Xeon)."]}